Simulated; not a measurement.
{"series": "Responses to fields and strains: GaN with 12 X on cation sites and 12 Hf on cation sites, in a cell of 48 formula units, stress-free", "what_changes": "the element X", "about": "These values are gathered from the members' own records, and the series may have further members that aren't given here. A pair of members is compared in the methods that have both. The methods disagree on it if two put it in opposite orders, each by more than any stated margin, and it's otherwise too close to tell if one is within that margin. Signs are counted likewise. A percentage is null where the mean size is within the margin. Agreement between methods doesn't show that they're right.", "quantities": [{"quantity": "the wurtzite phase's static permittivity along c", "methods_and_checks": ["DFT, for one domain at 0 K, from structures that the learned potential PET-MAD proposed. Each functional has its own relaxations. Against measurements, the static permittivity of stress-free cells in r²SCAN+rVV10 had errors of +0 to +1% (2 values) in GaN."], "members": [{"member": "Mg", "r²SCAN+rVV10": 13.76, "r²SCAN": 13.45, "PBEsol": 14.45, "LDA": 14.44, "HSE06": 13.68}, {"member": "Ca", "r²SCAN+rVV10": 13.76, "r²SCAN": 13.68, "PBEsol": 14.46, "LDA": 14.26, "HSE06": 13.39}, {"member": "Zn", "r²SCAN+rVV10": 15.89, "r²SCAN": 15.47, "PBEsol": 16.95, "LDA": 16.89, "HSE06": 16.08}, {"member": "Be", "r²SCAN+rVV10": 18.32, "r²SCAN": 18.56, "PBEsol": 19.79, "LDA": 19.17, "HSE06": 18.13}, {"member": "Sr", "r²SCAN+rVV10": 15.63, "r²SCAN": 15.24, "PBEsol": 16.08, "LDA": 16.18, "HSE06": 14.78}], "agreement": {"margin": 0.05, "all methods": {"on_each_member's_sign": {"agree": 5, "disagree": 0}, "on_each_pair's_order": {"agree": 9, "disagree": 1}}, "r²SCAN against r²SCAN+rVV10": {"on_each_member's_sign": {"agree": 5, "disagree": 0}, "on_each_pair's_order": {"agree": 9, "disagree": 0, "too_close_to_tell": 1}, "mean_difference": -0.192, "mean_absolute_difference_as_percent_of_the_mean_size": 1.9, "mean_absolute_difference_in_changes_between_members_as_percent_of_their_mean_size": 14.5}, "PBEsol against r²SCAN+rVV10": {"on_each_member's_sign": {"agree": 5, "disagree": 0}, "on_each_pair's_order": {"agree": 9, "disagree": 0, "too_close_to_tell": 1}, "mean_difference": 0.874, "mean_absolute_difference_as_percent_of_the_mean_size": 5.6, "mean_absolute_difference_in_changes_between_members_as_percent_of_their_mean_size": 21.4}, "LDA against r²SCAN+rVV10": {"on_each_member's_sign": {"agree": 5, "disagree": 0}, "on_each_pair's_order": {"agree": 9, "disagree": 0, "too_close_to_tell": 1}, "mean_difference": 0.716, "mean_absolute_difference_as_percent_of_the_mean_size": 4.6, "mean_absolute_difference_in_changes_between_members_as_percent_of_their_mean_size": 11.6}, "HSE06 against r²SCAN+rVV10": {"on_each_member's_sign": {"agree": 5, "disagree": 0}, "on_each_pair's_order": {"agree": 9, "disagree": 0, "too_close_to_tell": 1}, "mean_difference": -0.26, "mean_absolute_difference_as_percent_of_the_mean_size": 2.2, "mean_absolute_difference_in_changes_between_members_as_percent_of_their_mean_size": 21.1}}}, {"quantity": "the wurtzite phase's e33, in C/m²", "methods_and_checks": ["DFT, for one domain at 0 K, from structures that the learned potential PET-MAD proposed. Each functional has its own relaxations. This quantity wasn't checked against measurements in GaN."], "members": [{"member": "Mg", "r²SCAN+rVV10": 2.53, "r²SCAN": 2.31, "PBEsol": 2.47, "LDA": 2.68, "HSE06": 2.51}, {"member": "Ca", "r²SCAN+rVV10": 1.99, "r²SCAN": 1.82, "PBEsol": 1.91, "LDA": 2.1, "HSE06": 1.86}, {"member": "Zn", "r²SCAN+rVV10": 2.51, "r²SCAN": 2.29, "PBEsol": 2.54, "LDA": 2.75, "HSE06": 2.48}, {"member": "Be", "r²SCAN+rVV10": 1.78, "r²SCAN": 1.84, "PBEsol": 1.71, "LDA": 1.69, "HSE06": 1.88}, {"member": "Sr", "r²SCAN+rVV10": 1.71, "r²SCAN": 1.51, "PBEsol": 1.63, "LDA": 1.82, "HSE06": 1.52}], "agreement": {"margin": 0.015, "all methods": {"on_each_member's_sign": {"agree": 5, "disagree": 0}, "on_each_pair's_order": {"agree": 7, "disagree": 3}}, "r²SCAN against r²SCAN+rVV10": {"on_each_member's_sign": {"agree": 5, "disagree": 0}, "on_each_pair's_order": {"agree": 9, "disagree": 1}, "mean_difference": -0.15, "mean_absolute_difference_as_percent_of_the_mean_size": 8.3, "mean_absolute_difference_in_changes_between_members_as_percent_of_their_mean_size": 25.7}, "PBEsol against r²SCAN+rVV10": {"on_each_member's_sign": {"agree": 5, "disagree": 0}, "on_each_pair's_order": {"agree": 9, "disagree": 1}, "mean_difference": -0.052, "mean_absolute_difference_as_percent_of_the_mean_size": 3.0, "mean_absolute_difference_in_changes_between_members_as_percent_of_their_mean_size": 10.1}, "LDA against r²SCAN+rVV10": {"on_each_member's_sign": {"agree": 5, "disagree": 0}, "on_each_pair's_order": {"agree": 8, "disagree": 2}, "mean_difference": 0.104, "mean_absolute_difference_as_percent_of_the_mean_size": 6.7, "mean_absolute_difference_in_changes_between_members_as_percent_of_their_mean_size": 29.5}, "HSE06 against r²SCAN+rVV10": {"on_each_member's_sign": {"agree": 5, "disagree": 0}, "on_each_pair's_order": {"agree": 9, "disagree": 1}, "mean_difference": -0.054, "mean_absolute_difference_as_percent_of_the_mean_size": 4.5, "mean_absolute_difference_in_changes_between_members_as_percent_of_their_mean_size": 29.1}}}, {"quantity": "the wurtzite phase's d33 with its plane clamped, in pm/V", "methods_and_checks": ["DFT, for one domain at 0 K, from structures that the learned potential PET-MAD proposed. Each functional has its own relaxations. This quantity wasn't checked against measurements in GaN."], "members": [{"member": "Mg", "r²SCAN+rVV10": 14.38, "r²SCAN": 12.84, "PBEsol": 15.17, "LDA": 15.89, "HSE06": 14.48}, {"member": "Ca", "r²SCAN+rVV10": 12.56, "r²SCAN": 11.13, "PBEsol": 12.51, "LDA": 13.57, "HSE06": 11.38}, {"member": "Zn", "r²SCAN+rVV10": 12.22, "r²SCAN": 11.0, "PBEsol": 13.25, "LDA": 13.66, "HSE06": 12.35}, {"member": "Be", "r²SCAN+rVV10": 6.89, "r²SCAN": 7.27, "PBEsol": 7.08, "LDA": 6.55, "HSE06": 7.49}, {"member": "Sr", "note": "Its own record lists a doubt. The wurtzite phase's softest strain has a modulus of 4 GPa in r²SCAN+rVV10, 32 GPa in r²SCAN, 32 GPa in PBEsol, 28 GPa in LDA and 38 GPa in HSE06, so the constants d that involve it are uncertain.", "r²SCAN+rVV10": 12.35, "r²SCAN": 9.39, "PBEsol": 10.55, "LDA": 11.75, "HSE06": 9.24}], "agreement": {"margin": 0.05, "all methods": {"on_each_member's_sign": {"agree": 5, "disagree": 0}, "on_each_pair's_order": {"agree": 8, "disagree": 2}}, "r²SCAN against r²SCAN+rVV10": {"on_each_member's_sign": {"agree": 5, "disagree": 0}, "on_each_pair's_order": {"agree": 9, "disagree": 1}, "mean_difference": -1.35, "mean_absolute_difference_as_percent_of_the_mean_size": 12.9, "mean_absolute_difference_in_changes_between_members_as_percent_of_their_mean_size": 45.7}, "PBEsol against r²SCAN+rVV10": {"on_each_member's_sign": {"agree": 5, "disagree": 0}, "on_each_pair's_order": {"agree": 8, "disagree": 2}, "mean_difference": 0.032, "mean_absolute_difference_as_percent_of_the_mean_size": 6.6, "mean_absolute_difference_in_changes_between_members_as_percent_of_their_mean_size": 42.4}, "LDA against r²SCAN+rVV10": {"on_each_member's_sign": {"agree": 5, "disagree": 0}, "on_each_pair's_order": {"agree": 8, "disagree": 2}, "mean_difference": 0.604, "mean_absolute_difference_as_percent_of_the_mean_size": 8.4, "mean_absolute_difference_in_changes_between_members_as_percent_of_their_mean_size": 39.2}, "HSE06 against r²SCAN+rVV10": {"on_each_member's_sign": {"agree": 5, "disagree": 0}, "on_each_pair's_order": {"agree": 8, "disagree": 2}, "mean_difference": -0.692, "mean_absolute_difference_as_percent_of_the_mean_size": 8.8, "mean_absolute_difference_in_changes_between_members_as_percent_of_their_mean_size": 57.0}}}, {"quantity": "the wurtzite phase's thickness coupling kt², in %", "methods_and_checks": ["DFT, for one domain at 0 K, from structures that the learned potential PET-MAD proposed. Each functional has its own relaxations. This quantity wasn't checked against measurements in GaN."], "members": [{"member": "Mg", "r²SCAN+rVV10": 23.0, "r²SCAN": 20.0, "PBEsol": 22.7, "LDA": 25.0, "HSE06": 23.1}, {"member": "Ca", "r²SCAN+rVV10": 17.0, "r²SCAN": 14.3, "PBEsol": 15.7, "LDA": 18.4, "HSE06": 15.1}, {"member": "Zn", "r²SCAN+rVV10": 17.9, "r²SCAN": 15.5, "PBEsol": 18.3, "LDA": 20.1, "HSE06": 17.7}, {"member": "Be", "r²SCAN+rVV10": 7.0, "r²SCAN": 7.5, "PBEsol": 6.5, "LDA": 6.1, "HSE06": 8.1}, {"member": "Sr", "r²SCAN+rVV10": 13.2, "r²SCAN": 9.5, "PBEsol": 10.8, "LDA": 13.0, "HSE06": 9.7}], "agreement": {"margin": 0.15, "all methods": {"on_each_member's_sign": {"agree": 5, "disagree": 0}, "on_each_pair's_order": {"agree": 10, "disagree": 0}}, "r²SCAN against r²SCAN+rVV10": {"on_each_member's_sign": {"agree": 5, "disagree": 0}, "on_each_pair's_order": {"agree": 10, "disagree": 0}, "mean_difference": -2.26, "mean_absolute_difference_as_percent_of_the_mean_size": 15.7, "mean_absolute_difference_in_changes_between_members_as_percent_of_their_mean_size": 24.5}, "PBEsol against r²SCAN+rVV10": {"on_each_member's_sign": {"agree": 5, "disagree": 0}, "on_each_pair's_order": {"agree": 10, "disagree": 0}, "mean_difference": -0.82, "mean_absolute_difference_as_percent_of_the_mean_size": 6.3, "mean_absolute_difference_in_changes_between_members_as_percent_of_their_mean_size": 18.0}, "LDA against r²SCAN+rVV10": {"on_each_member's_sign": {"agree": 5, "disagree": 0}, "on_each_pair's_order": {"agree": 10, "disagree": 0}, "mean_difference": 0.9, "mean_absolute_difference_as_percent_of_the_mean_size": 8.6, "mean_absolute_difference_in_changes_between_members_as_percent_of_their_mean_size": 22.9}, "HSE06 against r²SCAN+rVV10": {"on_each_member's_sign": {"agree": 5, "disagree": 0}, "on_each_pair's_order": {"agree": 10, "disagree": 0}, "mean_difference": -0.88, "mean_absolute_difference_as_percent_of_the_mean_size": 8.7, "mean_absolute_difference_in_changes_between_members_as_percent_of_their_mean_size": 30.5}}}, {"quantity": "the wurtzite phase's C33, in GPa", "methods_and_checks": ["DFT, for one domain at 0 K, from structures that the learned potential PET-MAD proposed. Each functional has its own relaxations. Against measurements, the stiffness of stress-free cells in r²SCAN+rVV10 had errors of −2 to +5% (5 values) in GaN."], "members": [{"member": "Mg", "r²SCAN+rVV10": 176.0, "r²SCAN": 180.0, "PBEsol": 163.0, "LDA": 169.0, "HSE06": 174.0}, {"member": "Ca", "r²SCAN+rVV10": 159.0, "r²SCAN": 163.0, "PBEsol": 153.0, "LDA": 155.0, "HSE06": 163.0}, {"member": "Zn", "r²SCAN+rVV10": 206.0, "r²SCAN": 208.0, "PBEsol": 192.0, "LDA": 202.0, "HSE06": 201.0}, {"member": "Be", "r²SCAN+rVV10": 258.0, "r²SCAN": 253.0, "PBEsol": 242.0, "LDA": 258.0, "HSE06": 251.0}, {"member": "Sr", "r²SCAN+rVV10": 138.0, "r²SCAN": 161.0, "PBEsol": 154.0, "LDA": 155.0, "HSE06": 165.0}], "agreement": {"margin": 1.5, "all methods": {"on_each_member's_sign": {"agree": 5, "disagree": 0}, "on_each_pair's_order": {"agree": 9, "disagree": 1}}, "r²SCAN against r²SCAN+rVV10": {"on_each_member's_sign": {"agree": 5, "disagree": 0}, "on_each_pair's_order": {"agree": 10, "disagree": 0}, "mean_difference": 5.6, "mean_absolute_difference_as_percent_of_the_mean_size": 4.1, "mean_absolute_difference_in_changes_between_members_as_percent_of_their_mean_size": 20.2}, "PBEsol against r²SCAN+rVV10": {"on_each_member's_sign": {"agree": 5, "disagree": 0}, "on_each_pair's_order": {"agree": 9, "disagree": 0, "too_close_to_tell": 1}, "mean_difference": -6.6, "mean_absolute_difference_as_percent_of_the_mean_size": 6.9, "mean_absolute_difference_in_changes_between_members_as_percent_of_their_mean_size": 25.1}, "LDA against r²SCAN+rVV10": {"on_each_member's_sign": {"agree": 5, "disagree": 0}, "on_each_pair's_order": {"agree": 9, "disagree": 0, "too_close_to_tell": 1}, "mean_difference": 0.4, "mean_absolute_difference_as_percent_of_the_mean_size": 3.4, "mean_absolute_difference_in_changes_between_members_as_percent_of_their_mean_size": 18.1}, "HSE06 against r²SCAN+rVV10": {"on_each_member's_sign": {"agree": 5, "disagree": 0}, "on_each_pair's_order": {"agree": 9, "disagree": 1}, "mean_difference": 3.4, "mean_absolute_difference_as_percent_of_the_mean_size": 4.8, "mean_absolute_difference_in_changes_between_members_as_percent_of_their_mean_size": 26.8}}}]}